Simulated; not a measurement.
{"formula": "Sc3SnC", "space_group": "Pm-3m", "property": "dilute substitutional solute", "of": {"solute": "Mg"}, "method": {"name": "r²SCAN supercell, relaxed in a fixed cell and corrected for its strain", "program": "dft", "known_error": "In pure non-magnetic metals, plain r²SCAN missed 22 measured heats of solution by 0.13 eV on average and up to 0.5, 32 changes of volume by 0.6 Å³ and up to 3.8, with transition metals' the worst, and 18 bindings with a vacancy by 0.07 eV and up to 0.2, and all three heats at saturation were 0.3 to 0.7 eV too high; no compound was checked."}, "notes": ["One atom of Mg took the place of one of Sn or Sc or C in a supercell of 50 atoms that repeats every 10.1 Å, and the atoms were relaxed in the fixed cell. Each of three unlike sites was calculated.", "Only the kinds of vacancy beside the solute were calculated, and the host's commonest may be another.", "The values leave out spin–orbit coupling."], "values": {"replaces": "Sn", "heat_of_solution_from_its_element_eV": -0.79, "chemical_potential_of_the_replaced_atom_for_that_heat_from_its_element_eV": -2.75, "heat_of_solution_at_saturation_eV": -0.25, "change_of_volume_Å3_per_solute_atom": 4.4, "strongest_binding_with_a_neighbouring_vacancy_eV": -0.38, "that_vacancy_is_of": "Sc"}, "structure": {"cell": {"a": 4.523}, "sites": [["Sc", "3c", 0, 0.5, 0.5], ["Sn", "1a", 0, 0, 0], ["C", "1b", 0.5, 0.5, 0.5]], "relaxed_in": "r²SCAN", "starting_structure": "a calculated one from the Materials Project"}, "ground_state": {"method": "r²SCAN", "program": "dft", "energy_above_hull_meV_per_atom": 0, "magnetic_order": "none"}, "notes_on_the_results": {"notes": ["Its heat of solution on Sn is −0.79 eV, counted from hcp Mg (space group P6_3/mmc), so dissolving it gives off heat. That is for the growth of the host that favours the solute most, with a chemical potential, counted from the element at 0 K, of −2.75 eV for Sn, in equilibrium with elemental Sc and solid Sc₂C (structure by analogy). The heat would be −0.25 eV on Sc and 5.02 eV on C, in the growth that favours each. So those differences needn't be site preferences. The Mg prefers the site of Sn to that of Sc by 1.89 eV where the host is grown poorest in Sn, the site of Sc to that of Sn by 2.06 eV where it is poorest in Sc, and the site of Sn to that of Sc by 1.17 eV where it is poorest in C. At saturation the heat on Sn is −0.25 eV, with chemical potentials, counted from the elements at 0 K, of 0.00 eV for Mg and −2.21 eV for Sn, in equilibrium with solid Sc₆MgSnC₂ from our own calculations. That heat depends on how stable solid Sc₆MgSnC₂ really is, for which only a predicted structure was used. With little or no cost even then, it may dissolve far beyond the dilute limit, or form a compound that isn't listed.", "With the Mg on Sn, relaxing moves the nearest atoms: 12 Sc by under 0.01 Å. The Mg stays on the site, and as nearest neighbours has 12 Sc at 3.20 Å. By the cell's stress and the host's bulk modulus, each atom of Mg would swell the crystal by 4.4 Å³, or 24% of a mean atom's volume. This state has no moments, and no run started with one on the solute.", "On Sc the Mg would change the volume by −1.5 Å³, and has 2 C at 2.25 Å. On C it would change the volume by +31.1 Å³, and has 6 Sc at 2.49 Å.", "Its binding energy with a vacancy of Sc at 3.20 Å is −0.38 eV, so they repel. There the Mg, which is on Sn, moves 0.05 Å away from the empty site. That is counted from the solute and the vacancy in cells of their own, with every cell corrected for its strain.", "No site between the atoms was calculated. Each cell was relaxed again after the Mg, or a lone vacancy's neighbour, had been pushed 0.3 Å off its place, so that no symmetry could hold it. That gained no more than 0.02 eV. A lower form may still have been missed. Zero-point motion and the entropy of vibrations are left out."]}, "run_times": {"this_property": ["Choice of a supercell: 3 s on 16 vCPUs (AMD EPYC).", "r²SCAN single point, 3 runs (5 atoms, 1,800 k-points): 44 s each on 4 vCPUs (AMD EPYC), summing to 2.2 min.", "r²SCAN single point, 10 runs: from 54 s (49 atoms, 3×3×3 k-mesh, spin-polarised) to 3.0 min (49 atoms, 180 k-points) on 16 vCPUs (AMD EPYC), summing to 20 min.", "r²SCAN relaxation in a fixed cell, 15 runs (3×3×3 k-mesh): from 27 s (50 atoms, 3 steps) to 85 s (50 atoms, 5 steps) on 16 vCPUs (AMD EPYC), summing to 12 min.", "Together these used 8.7 vCPU-hours.", "Its runs, timed or not, include those on the perfect crystal, but not any shared ones behind its elements' energies and its competing phases."]}}